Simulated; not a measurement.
{"material": "amorphous SiO₂/largely crystalline HfO₂ with an oxide layer of 75% Ge and 25% Mg", "family": "dipole layers between amorphous silica and largely crystalline hafnia", "design": {"dopant": "Mg", "codopant": "Ge", "share": 75}, "added_cations_1e14_per_cm2": {"Ge": 5.44, "Mg": 1.81}, "method": "Learned potentials made this structure. NEP89 quenched the two films, and PET-MAD relaxed them, and then, with every mass set to 25 u, melted the middle of the stack at 5000 K, held it at 3200 K for 4.5 ps, cooled it to 1400 K in 9 ps and then to 100 K, and relaxed it. r²SCAN at 500 eV (PAW, Γ point, dipole correction) then relaxed it for up to 12 steps, towards 0.12 eV/Å. Atoms tagged 0 stayed where the potentials put them, and those tagged 2 moved as one body. The undoped stacks' and crystalline oxides' values were calculated beforehand in the DFT code, with the same PAW files. A threshold shift is the vacuum step of a blank, which is the same stack with a layer of HfO₂, less this stack's.", "check_against_measurements": "This method missed its check: for six elements, differences between mean shifts were 0.32 V off, where 0.25 was allowed and predicting no change gives 0.44. That supports a large change's direction, and not its size. The other quantities are unchecked. No measured shift was compared for Ge.", "limits": "There is no silicon channel, gate metal or fixed charge, and the layer was put at the interface by hand. The potentials have no explicit long-range electrostatics. PET-MAD's energies favour large dipoles more than r²SCAN's do, so it probably exaggerates differences between layers. The slab's free faces can set its gap. The melt's height is fixed by an assumed volume for each oxide, which the added thickness mostly repeats.", "note": "This is one small glass. Its step scatters from glass to glass by 0.6 to 1.2 V, depending on the layer, so only the mean of many is a prediction. A state's shares are as the DFT code divides it among the atoms, and another division would give other shares.", "zero_of_the_shifts": "The blank only adds HfO₂ to HfO₂, which should shift nothing, yet its vacuum step lies 0.26 ± 0.05 V from that of the stack with no layer, for an unknown cause. So the zero of these shifts is unsure by about that much, and those from the blank were mostly more negative than the measured ones. This layer's mean shift is negative from the blank and positive from the stack with no layer, so the calculation doesn't show which way it moves a threshold.", "threshold_shift_of_all_cells_V": {"mean": -0.193, "standard_error": 0.07, "cells": 127, "mean_from_the_stack_with_no_layer": 0.063}, "r2SCAN": {"vacuum_step_hafnia_less_silica_eV": -0.963, "slab_gap_eV": 3.515, "highest_filled_state_shares": {"O": 0.96, "Si": 0.0, "Hf": 0.04, "Ge": 0.0, "Mg": 0.0}, "lowest_empty_state_shares": {"O": 0.61, "Si": 0.02, "Hf": 0.13, "Ge": 0.22, "Mg": 0.02}, "threshold_shift_V": -0.596, "largest_force_left_eV_per_angstrom": 0.117, "dopants": {"Ge": {"effective_coordination_number": 4.09, "oxygen_bond_angstrom": 1.774, "share_of_its_oxygens_on_Si": 0.27, "share_of_its_oxygens_on_Hf": 0.55}, "Mg": {"effective_coordination_number": 4.11, "oxygen_bond_angstrom": 1.988, "share_of_its_oxygens_on_Si": 0.33, "share_of_its_oxygens_on_Hf": 0.44}}, "Si_O_Si_bridges": 44, "oxygens_on_one_Si": 8, "O_O_bonds": 0}, "structure_from_the_learned_potentials": {"cell_angstrom": [10.5, 10.5, 29.0], "elements": "O O Si O O O O Si Si O O Si O O O Si O O Si Si Si O O Si O O O Si O O Si Si O O O O O Si Si O O O Si Si O O Si O O Si O O O O O O O O O Si O Si Si O O O O Si Si O O Si O Hf O Hf O Hf Hf O O Hf Hf O O O O Hf O O O O O O O Hf O Hf O Hf O Hf O O Hf O O Hf O O O Hf O Hf O O O O O Hf O O O Hf O O O O Hf Hf O Hf Hf Hf O O O Hf O O O O O Hf Ge O O O O O Ge O O O O O Ge Ge Ge O Mg O Ge Mg O O", "tags": "0111010001010011100100100000110011000100101011101110101000011010111101111122111211212222112221121111121221112222222211111211121212211212222112221111111111111111111111", "positions_angstrom": [[2.293, 9.936, 7.204], [7.98, 0.666, 9.996], [4.836, 9.139, 10.839], [2.494, 5.968, 10.302], [10.026, 10.475, 7.409], [7.013, 7.672, 13.201], [7.614, 9.796, 6.101], [3.198, 8.731, 6.61], [0.568, 2.601, 8.677], [3.541, 3.664, 10.883], [9.346, 1.275, 5.313], [0.673, 1.058, 12.697], [1.461, 1.271, 8.685], [9.196, 4.045, 5.444], [5.451, 3.424, 12.526], [6.237, 6.463, 9.811], [6.494, 7.184, 16.595], [6.15, 9.936, 8.256], [1.002, 10.329, 8.104], [7.055, 3.529, 12.557], [3.392, 6.002, 7.486], [3.493, 7.612, 7.763], [7.404, 5.093, 12.808], [0.441, 7.893, 5.81], [5.853, 1.203, 6.295], [0.282, 7.858, 7.451], [1.754, 5.787, 7.553], [6.083, 5.442, 6.752], [7.615, 6.73, 10.687], [5.556, 0.073, 10.609], [0.398, 6.431, 8.262], [9.341, 2.633, 6.233], [5.634, 5.143, 10.511], [0.305, 0.077, 13.977], [2.081, 8.043, 5.538], [0.166, 2.857, 7.135], [4.703, 9.292, 6.128], [2.832, 4.482, 9.708], [6.062, 10.117, 6.64], [10.09, 9.16, 5.228], [4.139, 5.764, 12.559], [6.029, 2.026, 8.755], [1.174, 6.526, 11.076], [9.2, 10.286, 6.004], [0.857, 9.46, 9.471], [1.454, 3.779, 9.298], [1.798, 9.406, 10.773], [9.614, 5.577, 7.666], [9.799, 1.413, 11.94], [4.642, 4.575, 11.684], [9.752, 2.531, 9.585], [6.267, 6.156, 8.195], [1.084, 5.672, 12.468], [4.55, 5.86, 6.285], [3.328, 9.316, 10.337], [10.116, 6.56, 5.298], [7.469, 5.895, 5.978], [5.995, 3.833, 6.756], [8.076, 2.392, 7.213], [6.46, 0.581, 9.398], [6.756, 10.155, 14.33], [9.087, 5.544, 6.089], [8.834, 1.859, 10.699], [3.85, 4.76, 8.456], [1.402, 8.051, 11.562], [9.4, 6.718, 12.657], [5.415, 7.838, 10.087], [7.842, 6.575, 12.296], [6.465, 2.39, 7.238], [7.798, 2.961, 11.255], [0.119, 6.508, 9.84], [6.03, 8.878, 13.627], [4.497, 4.7, 17.69], [8.357, 0.489, 19.372], [4.694, 0.474, 21.762], [8.186, 1.736, 23.341], [1.479, 9.114, 18.284], [1.353, 5.415, 19.555], [2.392, 5.41, 16.523], [6.432, 2.887, 23.77], [4.337, 5.693, 15.249], [6.838, 8.323, 18.469], [9.932, 4.321, 22.239], [7.454, 10.255, 17.483], [4.693, 5.724, 21.757], [9.939, 0.445, 23.715], [1.182, 0.479, 21.758], [4.688, 6.983, 23.338], [0.848, 1.981, 16.211], [6.25, 4.356, 20.09], [9.941, 8.136, 23.768], [8.189, 8.452, 21.955], [4.69, 8.45, 21.95], [9.864, 9.862, 20.156], [2.818, 0.416, 15.131], [4.686, 1.736, 23.341], [7.617, 6.347, 18.776], [4.617, 5.482, 19.647], [0.385, 9.206, 15.936], [5.98, 0.016, 16.18], [5.031, 9.334, 17.571], [1.183, 1.736, 23.34], [5.039, 8.618, 14.952], [1.182, 3.203, 21.948], [1.185, 6.987, 23.335], [2.958, 9.894, 20.073], [1.44, 4.232, 17.826], [10.333, 2.737, 17.877], [6.442, 0.446, 23.713], [4.685, 3.198, 21.946], [2.935, 5.694, 23.7], [9.938, 9.573, 22.242], [8.181, 5.729, 21.758], [2.934, 4.317, 22.236], [8.183, 3.202, 21.95], [1.177, 5.727, 21.755], [6.901, 9.613, 19.95], [2.963, 4.383, 20.115], [5.207, 7.395, 19.239], [8.322, 6.141, 16.758], [2.806, 6.824, 19.565], [2.936, 8.134, 23.766], [1.069, 2.127, 19.312], [5.153, 3.832, 16.06], [10.075, 4.603, 20.12], [6.436, 5.694, 23.714], [9.754, 4.117, 14.254], [6.436, 8.136, 23.772], [1.104, 0.234, 19.625], [6.441, 9.569, 22.244], [8.194, 0.478, 21.759], [3.492, 8.525, 18.742], [8.172, 4.569, 19.536], [6.434, 4.321, 22.241], [2.406, 8.223, 14.151], [9.933, 2.888, 23.768], [2.936, 0.444, 23.708], [8.187, 6.984, 23.342], [2.935, 2.885, 23.766], [9.13, 4.534, 17.649], [9.04, 8.028, 17.64], [1.188, 8.453, 21.944], [9.932, 5.695, 23.71], [2.939, 9.569, 22.241], [4.848, 7.219, 15.965], [1.514, 2.277, 13.398], [9.477, 6.583, 15.281], [4.95, 9.039, 12.452], [8.483, 2.494, 19.16], [9.979, 0.614, 18.034], [8.404, 3.384, 15.097], [1.634, 0.196, 11.738], [8.823, 2.161, 16.223], [7.45, 2.638, 13.855], [7.151, 4.515, 15.834], [5.495, 1.905, 16.308], [1.662, 9.592, 14.711], [0.265, 8.199, 17.383], [10.326, 5.776, 13.903], [3.367, 7.299, 16.932], [2.716, 6.433, 13.519], [1.41, 5.684, 14.901], [2.128, 2.081, 15.052], [9.9, 0.506, 16.0], [0.888, 6.572, 17.64], [3.166, 3.427, 15.52]]}, "structure_after_r2SCAN": {"cell_angstrom": [10.5, 10.5, 29.0], "elements": "O O Si O O O O Si Si O O Si O O O Si O O Si Si Si O O Si O O O Si O O Si Si O O O O O Si Si O O O Si Si O O Si O O Si O O O O O O O O O Si O Si Si O O O O Si Si O O Si O Hf O Hf O Hf Hf O O Hf Hf O O O O Hf O O O O O O O Hf O Hf O Hf O Hf O O Hf O O Hf O O O Hf O Hf O O O O O Hf O O O Hf O O O O Hf Hf O Hf Hf Hf O O O Hf O O O O O Hf Ge O O O O O Ge O O O O O Ge Ge Ge O Mg O Ge Mg O O", "tags": "0111010001010011100100100000110011000100101011101110101000011010111101111122111211212222112221121111121221112222222211111211121212211212222112221111111111111111111111", "positions_angstrom": [[2.293, 9.936, 7.204], [7.954, 0.61, 10.005], [4.899, 9.045, 10.908], [2.512, 5.954, 10.33], [10.026, 10.475, 7.409], [7.109, 7.456, 13.147], [7.614, 9.796, 6.101], [3.198, 8.731, 6.61], [0.568, 2.601, 8.677], [3.483, 3.592, 10.836], [9.346, 1.275, 5.313], [0.694, 0.765, 12.741], [1.461, 1.271, 8.685], [9.196, 4.045, 5.444], [5.456, 3.123, 12.295], [6.281, 6.359, 9.827], [6.69, 6.716, 16.615], [6.15, 9.936, 8.256], [1.002, 10.329, 8.104], [7.015, 3.305, 12.604], [3.392, 6.002, 7.486], [3.493, 7.612, 7.763], [7.271, 4.875, 12.897], [0.441, 7.893, 5.81], [5.853, 1.203, 6.295], [0.282, 7.858, 7.451], [1.754, 5.787, 7.553], [6.083, 5.442, 6.752], [7.678, 6.443, 10.7], [5.503, 0.02, 10.599], [0.398, 6.431, 8.262], [9.341, 2.633, 6.233], [5.602, 5.036, 10.437], [0.348, -0.327, 13.941], [2.081, 8.043, 5.538], [0.166, 2.857, 7.135], [4.703, 9.292, 6.128], [2.814, 4.477, 9.693], [6.062, 10.117, 6.64], [10.09, 9.16, 5.228], [4.272, 5.526, 12.606], [6.029, 2.026, 8.755], [1.154, 6.427, 11.104], [9.2, 10.286, 6.004], [0.93, 9.418, 9.452], [1.422, 3.811, 9.269], [1.826, 9.261, 10.778], [9.614, 5.577, 7.666], [9.836, 1.13, 11.95], [4.68, 4.387, 11.616], [9.793, 2.437, 9.637], [6.267, 6.156, 8.195], [1.134, 5.469, 12.439], [4.55, 5.86, 6.285], [3.37, 9.053, 10.435], [10.116, 6.56, 5.298], [7.469, 5.895, 5.978], [5.995, 3.833, 6.756], [8.076, 2.392, 7.213], [6.428, 0.566, 9.411], [6.856, 9.803, 14.461], [9.087, 5.544, 6.089], [8.896, 1.714, 10.742], [3.85, 4.76, 8.456], [1.284, 7.964, 11.584], [9.418, 6.298, 12.694], [5.579, 7.786, 10.163], [7.862, 6.276, 12.314], [6.465, 2.39, 7.238], [7.946, 2.83, 11.395], [0.125, 6.431, 9.843], [6.112, 8.591, 13.676], [4.746, 4.191, 17.759], [8.61, -0.059, 19.467], [4.985, -0.137, 21.823], [8.477, 1.125, 23.402], [1.699, 8.606, 18.266], [1.648, 4.778, 19.623], [2.524, 4.938, 16.502], [6.723, 2.276, 23.831], [4.509, 5.158, 15.278], [7.042, 7.804, 18.524], [10.223, 3.71, 22.3], [7.669, 9.759, 17.583], [4.984, 5.113, 21.818], [10.23, -0.166, 23.776], [1.473, -0.132, 21.819], [4.979, 6.372, 23.4], [0.937, 1.512, 16.265], [6.524, 3.79, 20.155], [10.232, 7.526, 23.829], [8.48, 7.841, 22.016], [4.982, 7.84, 22.011], [10.145, 9.306, 20.212], [2.865, -0.024, 15.089], [4.978, 1.125, 23.402], [7.808, 5.815, 18.828], [4.897, 4.923, 19.694], [0.469, 8.778, 15.947], [6.169, -0.429, 16.337], [5.23, 8.836, 17.661], [1.474, 1.125, 23.401], [5.155, 8.136, 14.959], [1.474, 2.592, 22.01], [1.476, 6.376, 23.396], [3.19, 9.265, 20.13], [1.665, 3.723, 17.859], [10.549, 2.209, 17.985], [6.733, -0.166, 23.774], [4.977, 2.587, 22.008], [3.226, 5.083, 23.762], [10.23, 8.962, 22.303], [8.472, 5.118, 21.819], [3.225, 3.706, 22.297], [8.474, 2.591, 22.012], [1.468, 5.116, 21.816], [7.166, 9.034, 20.04], [3.263, 3.786, 20.18], [5.422, 6.859, 19.295], [8.521, 5.63, 16.832], [3.038, 6.213, 19.549], [3.227, 7.523, 23.828], [1.342, 1.569, 19.346], [5.319, 3.327, 16.122], [10.353, 3.978, 20.165], [6.728, 5.083, 23.775], [9.714, 3.692, 14.127], [6.727, 7.524, 23.833], [1.376, -0.329, 19.677], [6.732, 8.958, 22.305], [8.485, -0.133, 21.821], [3.702, 7.94, 18.747], [8.432, 4.049, 19.599], [6.726, 3.71, 22.302], [2.419, 7.77, 14.168], [10.224, 2.277, 23.829], [3.227, -0.166, 23.77], [8.478, 6.373, 23.404], [3.226, 2.274, 23.827], [9.347, 4.015, 17.71], [9.237, 7.521, 17.716], [1.479, 7.842, 22.006], [10.223, 5.084, 23.772], [3.23, 8.958, 22.302], [5.06, 6.698, 15.935], [1.502, 1.957, 13.514], [9.645, 6.122, 15.327], [5.069, 8.962, 12.519], [8.716, 1.952, 19.239], [10.168, 0.108, 18.087], [8.459, 2.932, 15.095], [1.722, 0.05, 11.742], [8.879, 1.659, 16.155], [7.23, 2.411, 13.953], [7.314, 4.068, 15.973], [5.625, 1.421, 16.491], [1.695, 9.174, 14.674], [0.45, 7.717, 17.37], [10.391, 5.346, 13.9], [3.584, 6.796, 16.915], [2.765, 6.004, 13.528], [1.518, 5.108, 14.863], [2.213, 1.645, 15.104], [9.949, 0.026, 16.057], [1.077, 6.086, 17.577], [3.315, 2.927, 15.587]]}, "run_times": ["melt and quench of 2 cells with the learned potential PET-MAD, 64 runs (166 atoms): 1,960 to 6,501 s each on 4 vCPUs (AMD EPYC, Intel Xeon).", "r²SCAN relaxation, 128 runs (166 atoms): 92 to 930 s each on 16 vCPUs (AMD EPYC, Intel Xeon).", "HSE06 single point, 4 runs (166 atoms): 463 to 975 s each on 16 vCPUs (AMD EPYC, Intel Xeon)."]}